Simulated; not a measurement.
{"formula": "Rb2Pd3Se4", "space_group": "Fddd", "property": "point defect", "of": {"defect": "Ba on Rb's site"}, "method": {"name": "DD-RSH-CAM supercell at one k-point, with the atoms held where r²SCAN+rVV10 left them after a search in PBEsol, and corrected for its size", "program": "VASP 6.6.1, with our DFT code for the band gap and the permittivities, our DFT code for the step to the valence-band top, and pydefect 0.10.1 for the correction", "known_error": "Seventeen donors' levels were 0.19 eV from measured ones on average, but the six deeper than 0.1 eV were 0.4 off and the worst 1.7. Any check of this hybrid's levels against measurement, here or in the notes, used r²SCAN's step from the supercell's highest filled level to the valence-band top. None was repeated with the hybrid's own step, which is used here. That step is calculated in our DFT code, and is taken to be the same in VASP."}, "notes": ["Charges from +1 to −1 were calculated, in a supercell of 54 atoms whose images lie 11.0 Å apart. There, at one mean-value k-point, away from Γ, VASP relaxed ten defect structures with PBEsol, and then, with r²SCAN+rVV10, the best at each charge that the defect held. A relaxation stops, often at its first step in the second functional, once it is predicted to gain under 4 meV more in the first or 8 meV in the second, and that gain is counted. One that runs out of steps may have up to 50 meV left. The size correction (after Kumagai and Oba) uses a static permittivity of 8.7 to 10.7 by axis.", "Only the nearest neighbours are listed, so longer bonds may be left out."], "caution": "Some of these results are doubtful; see the notes after them.", "structure": {"origin_choice": 2, "cell": {"a": 6.36, "b": 11.051, "c": 26.861}, "sites": [["Rb", "16g", 0.125, 0.125, 0.5502], ["Pd", "8a", 0.125, 0.125, 0.125], ["Pd", "16g", 0.125, 0.125, 0.3746], ["Se", "32h", 0.1217, 0.2914, 0.0637]], "relaxed_in": "r²SCAN+rVV10", "starting_structure": "a calculated one from the Materials Project"}, "values": {"host_band_gap_eV": 2.06, "stable_charges": [1, 0], "further_charges_may_be_stable": true, "transition_levels": [{"charges": "+1/0", "above_valence_band_eV": 1.78, "below_conduction_band_eV": 0.28}]}, "ground_state": {"method": "r²SCAN+rVV10", "program": "our DFT code", "energy_above_hull_meV_per_atom": 0, "magnetic_order": "none"}, "notes_on_the_results": {"notes": ["VASP then ran DD-RSH-CAM on two of the defect's structures and on the perfect cell, with the atoms held. Those are the states that were stable in r²SCAN or might become so, and the hybrid hasn't tested any other charge. The valence-band top is the perfect cell's highest level, moved by DD-RSH-CAM's own step from its k-point to the true top, and the gap of 2.1 eV is DD-RSH-CAM's by our DFT code. The step from the perfect cell's highest filled level to the valence-band top is 0.20 eV, by two DD-RSH-CAM runs in our DFT code on r²SCAN+rVV10's structures: the perfect supercell at its one k-point, and the crystal's own cell on a k-mesh. Having only one k-point shifts that level, usually downwards through the exact exchange, and counting the step from it cancels that error. DD-RSH-CAM's share of exact exchange falls from 100% at short range to 14% at long range, which is the inverse of the crystal's electronic permittivity, and is half way between at 0.4 Å. Where a band edge is made of d levels whose shell isn't full, DD-RSH-CAM's gap can be far too wide: by 1 to 3 eV in the monoxides from MnO to NiO (Liu et al., 2020, J. Phys.: Condens. Matter 32, 015502). In our tests it is 0.7 eV too wide in TiO₂, whose shell is empty, and in LiCoO₂, whose cobalt has no moment, it is 6.5 eV where HSE06 gives 4.2.", "As the Fermi level rises through the gap, the defect's charge goes from +1 to 0. (+1/0) lies 1.78 eV above the valence-band top and 0.28 eV below the conduction-band bottom. No negative state was found to be stable in the gap (but no starting structure put a second electron into the first one's distortion).", "Counting from the valence-band top, the study from r²SCAN+rVV10's energies, in HSE06's gap of 1.6 eV, has (+1/0) at 1.41 eV. That puts (+1/0) 0.22 eV below HSE06's conduction-band bottom. That study's energy at a charge of 0 isn't plain r²SCAN's, whose self-interaction tends to spread a carrier. The trapped electron's energy is taken from its orbital, as calculated in the same structure without that carrier. Not all of that study's levels are settled.", "At a charge of +1, it has 8 Se at 3.48 to 3.69 Å, 6 Pd at 3.70 Å and 3 Rb at 4.15 to 4.27 Å, where Rb had 8 Se at 3.56 to 3.71 Å, 6 Pd at 3.77 Å and 3 Rb at 4.02 to 4.17 Å. At a charge of 0, with one unpaired electron and 64% of the atoms' spin on one Pd, it has 8 Se at 3.50 to 3.74 Å, 6 Pd at 3.60 to 3.74 Å and 3 Rb at 4.08 to 4.32 Å, where Rb had 8 Se at 3.56 to 3.71 Å, 6 Pd at 3.77 Å and 3 Rb at 4.02 to 4.17 Å.", "At a charge of −1 the extra electrons spread widely from each of the search's usual starting structures that settled in PBEsol, whose conduction band lies too low. So four distorted starting structures were relaxed again at a k-point where that band lies 0.23 eV higher. None gave a settled structure with those electrons localised in the gap. A DX centre isn't ruled out.", "The remaining notes are on the crystal's structure and ground state.", "At its size, the gap in r²SCAN+rVV10 is typically 20 to 40% too narrow, by our tests, and can be under half the real one."]}, "run_times": {"this_property": ["Our DFT code, r²SCAN DFPT permittivity and Born charges with their ground state (18 atoms, 75 k-points, further k-points of its own for the field's response): 32 s on 16 vCPUs (AMD EPYC).", "Our DFT code, RPA@r²SCAN dielectric matrix at one q-point with its ground state (18 atoms, 3 k-points, 1,969 empty bands, 150 eV screening cutoff): 92 s on 16 vCPUs (AMD EPYC).", "Our DFT code, DD-RSH-CAM single point (18 atoms, 50 k-points): 5.1 min on 32 vCPUs (AMD EPYC).", "Our DFT code, DD-RSH-CAM's screened stand-in single point with band energies (18 atoms, 50 k-points, bands at 4 k-points): 7.4 min on 32 vCPUs (AMD EPYC).", "Our DFT code, r²SCAN single point, 2 runs (18 atoms): 17 s (20 k-points) and 32 s (96 k-points) on 4 vCPUs (AMD EPYC).", "Our DFT code, r²SCAN single point with band energies, 3 runs (18 atoms, 20 k-points): from 12 s (bands at 34 k-points) to 15 s (bands at 43 k-points) on 16 vCPUs (AMD EPYC), summing to 40 s.", "Our DFT code, HSE06 single point with band energies (18 atoms, 50 k-points, bands at 4 k-points): 5.9 min on 32 vCPUs (AMD EPYC).", "Our DFT code, r²SCAN single point with band energies (18 atoms, 75 k-points, bands at 4 k-points): 14 s on 4 vCPUs (AMD EPYC).", "Our DFT code, r²SCAN DFPT Γ-point phonons, permittivity and Born charges with their ground state (18 atoms, 75 k-points, further k-points of its own for the field's response): 2.0 min on 16 vCPUs (AMD EPYC).", "pydefect, finite-size charge corrections, 13 runs: 1 to 3 s each on 4 vCPUs, summing to 26 s.", "Our DFT code, DD-RSH-CAM single point of the perfect supercell for the step to the valence-band top (54 atoms, 1 k-point): 76 s on 16 vCPUs (Intel Xeon).", "Our DFT code, DD-RSH-CAM single point with band edges for the step to the valence-band top (18 atoms, 50 k-points): 2.4 min on 16 vCPUs (Intel Xeon).", "Its runs, timed or not, include those on the perfect crystal, and the semilocal search for the defect's structures."]}}